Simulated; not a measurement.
{"formula": "Li3Bi2PuSe6", "space_group": "C2/m", "property": "electric field gradients and quadrupole couplings", "method": {"name": "r²SCAN", "program": "dft", "known_error": "In our tests on 74 crystals, none a known magnet or with a U, 83 quadrupole couplings lay typically 10% from the measured ones, but small ones can be far off, and in four salts with nearly degenerate d orbitals Fe's Mössbauer splittings were mostly 1.6 to 3 times too large."}, "notes": ["The gradients are for atoms at rest. Vzz is the tensor's principal value of largest size. A coupling is the size of eQVzz/h, for the isotope's tabulated quadrupole moment Q (Stone, IAEA, INDC(NDS)-0833, 2021, and for Bi arXiv:2503.19488). A site's number counts its element's sites in the structure's order. The gradients are calculated with harder PAW data than usual, which can change the gradients at elements other than Bi by about a tenth.", "Spin–orbit coupling is left out, which can move the gradients at and beside Bi and Pu. In our tests it moved some heavy elements' by next to nothing, and Bi's in Bi₂Se₃ by over half.", "The remaining notes are on the crystal's structure and ground state.", "A partly filled 5f shell has several states in r²SCAN, and a calculation can end in one that is up to 0.1 eV per atom above the lowest, with another gap and another ranking of the magnetic orders.", "r²SCAN puts the filled 5f levels of plutonium too high and the empty ones too low, so the real gap may be much wider than r²SCAN's.", "The ground state's band edges weren't searched for again with spin–orbit coupling, so its gap with that may be too wide. The ground state's two gaps alone don't show whether spin–orbit coupling has inverted the bands.", "With spin–orbit coupling a gap in r²SCAN is usually too narrow, unless the bands are inverted, so it needn't be nearer the real one than the gap without.", "r²SCAN can choose the wrong magnetic order, or give one to a crystal that really has none."], "caution": "Some of these results are doubtful; see the notes after them.", "values": {"sites": {"Li1": {"Vzz_1e21_V_per_m2": -0.02, "asymmetry": 0.77, "isotope": "7Li", "quadrupole_coupling_size_MHz": 0.019, "highest_NQR_line_MHz": 0.01}, "Li2": {"Vzz_1e21_V_per_m2": 0.016, "asymmetry": 0.83, "isotope": "7Li", "quadrupole_coupling_size_MHz": 0.016, "highest_NQR_line_MHz": 0.009}, "Bi": {"Vzz_1e21_V_per_m2": -1.28, "asymmetry": 0.87, "Vzz_axis": "at 43° to its shortest bond (to Se)", "isotope": "209Bi", "quadrupole_coupling_size_MHz": 13.0, "highest_NQR_line_MHz": 2.03}, "Pu": {"Vzz_1e21_V_per_m2": null}, "Se1": {"Vzz_1e21_V_per_m2": -13.5, "asymmetry": 0.18}, "Se2": {"Vzz_1e21_V_per_m2": -14.9, "asymmetry": 0.11}}}, "structure": {"cell": {"a": 7.165, "b": 12.428, "c": 6.999, "beta": 109.74}, "sites": [["Li", "2a", 0, 0, 0], ["Li", "4g", 0, 0.3198, 0], ["Bi", "4h", 0, 0.1651, 0.5], ["Pu", "2d", 0, 0.5, 0.5], ["Se", "4i", 0.2531, 0, 0.7601], ["Se", "8j", 0.2474, 0.1664, 0.2396]], "relaxed_in": "r²SCAN", "starting_structure": "a calculated one from the Alexandria database"}, "ground_state": {"method": "r²SCAN", "program": "dft", "energy_above_hull_meV_per_atom": 0, "magnetic_order": "antiferromagnetic"}, "notes_on_the_results": {"notes": ["In 10²¹ V/m², Vzz comes out as −3.15 (asymmetry 0.33) at Pu. That isn't given as a value, since the f shell may be partly filled, and this calculation can't be relied on for which of its orbitals are filled.", "By Löwdin's projections, Bi's p orbital along the axis of Vzz holds 0.75 electrons, and the two across it 0.74 each on average. These counts move charge from anions to cations, so they compare only between sites with like neighbours, and to about 0.03 electron. In our tests an imbalance of under 0.2 electron followed the gradient poorly.", "The gradients are those of the magnetic state, whose order, uneven filling of the orbitals or slight distortion can give a site a gradient or an asymmetry that the structure's symmetry forbids. Where it makes a site's atoms differ, the largest is given. Vzz runs from −14.9 to −12.6 at Se2. An NQR line leaves out the hyperfine field of that order, which would split it.", "Where the asymmetry is near 1, Vzz's sign and axis say little.", "The remaining notes are on the crystal's structure and ground state.", "The ground state's moments on plutonium are the spins alone, without the orbital moments that spin–orbit coupling brings. The real moments on plutonium, and their order, may be quite different, or they may vanish.", "In its magnetic order, a distortion shifts atoms by up to 0.01 Å, which is averaged out in the structure that is given."]}, "run_times": {"this_property": ["r²SCAN single point with electric field gradients (24 atoms, 96 k-points, spin-polarised, 800 eV cutoff): 15 min on 16 vCPUs (Intel Xeon).", "r²SCAN single point (24 atoms, 96 k-points, spin-polarised): 5.5 min on 16 vCPUs (Intel Xeon).", "Together these used 5.5 vCPU-hours."]}}